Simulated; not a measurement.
{"formula": "MnFe3S4", "space_group": "P-43m", "property": "orbital make-up of the electronic states", "method": {"name": "r²SCAN, with Löwdin's projections of the states", "program": "our DFT code", "known_error": "In our tests on 61 crystals, our DFT code and VASP agreed within 0.05 eV on a centre and 1 point on a share nine times in ten, but another choice of orbitals often changes a share by 10 to 60% of itself, and typically moves a centre by 0.1 eV, or by 0.3 for an early metal's d and 0.7 for a metal's p."}, "notes": ["Our DFT code projects the states on free atoms' orbitals, made orthogonal by Löwdin's method, and our own script averages over energy, so counts and shares are approximate.", "A shell's centre is the mean energy of the middle 80% of its filled states, over all its element's atoms, and its marks are the means around their 10% and 90% points. Its count includes its share of the bonds, so a formally empty shell has one too.", "Energies are from the valence-band top, and states are counted down to −12 eV, or −17 for S 3p. A shell may have gaps between its marks, so its centre is a mean and needn't be a level. Weight in a distant band can pull a mark far out, and the centre too.", "The shares of the highest filled and the lowest empty state are means over any states that are degenerate with them. Those within 0.3 eV can differ, since a flatter band nearby can outweigh that state.", "The rest of the states lies in shells that aren't named, such as most elements' outer s, or in no orbital, as between the atoms. Most metals' empty p shells aren't projected on, so their neighbours' counts and shares take in part of that weight.", "The remaining notes are on the crystal's structure and ground state.", "r²SCAN's large moments can open a gap in a chalcogenide or pnictide of Fe, Co or Ni that is really a metal, as FeSe is, though a real gap may also be over twice as wide.", "r²SCAN can choose the wrong magnetic order, or give one to a crystal that really has none."], "caution": "The crystal's structure or ground state is in some doubt; see the notes after the results.", "values": {"filled_shells": {"Mn 3d": {"electrons_per_atom": 5.6, "centre_eV": -2.97, "lower_mark_eV": -5.3, "upper_mark_eV": -1.0}, "Fe 3d": {"electrons_per_atom": 6.5, "centre_eV": -3.08, "lower_mark_eV": -5.3, "upper_mark_eV": -0.5}, "S 3p": {"electrons_per_atom": 4.8, "centre_eV": -4.16, "lower_mark_eV": -5.8, "upper_mark_eV": -1.5}}, "shares_within_0.3_eV_of_the_valence_band_top_percent": {"Fe 3d": 91, "S 3p": 4, "Mn 3d": 2, "the rest": 4}, "shares_within_0.3_eV_of_the_conduction_band_bottom_percent": {"Fe 3d": 81, "S 3p": 8, "Mn 3d": 4, "the rest": 7}, "shares_of_the_highest_filled_state_percent": {"Fe 3d": 95, "S 3p": 2, "the rest": 3}, "shares_of_the_lowest_empty_state_percent": {"Fe 3d": 90, "S 3p": 4, "Mn 3d": 1, "the rest": 5}}, "structure": {"cell": {"a": 5.416}, "sites": [["Mn", "1a", 0, 0, 0], ["Fe", "3d", 0.5, 0, 0], ["S", "4e", 0.2438, 0.2438, 0.2438]], "relaxed_in": "r²SCAN", "starting_structure": "a calculated one from the Alexandria database"}, "ground_state": {"method": "r²SCAN", "program": "our DFT code", "energy_above_hull_meV_per_atom": 98, "magnetic_order": "antiferromagnetic"}, "notes_on_the_results": {"notes": ["The remaining notes are on the crystal's structure and ground state.", "In its magnetic order, a distortion strains the crystal by up to 2.0% and shifts atoms by up to 0.03 Å, which is averaged out in the structure that is given."]}, "run_times": {"this_property": ["Our DFT code, r²SCAN single point with density of states (16 atoms, 108 k-points, 600-point k-mesh for the density of states, spin-polarised): 96 s on 16 vCPUs (Intel Xeon)."]}}